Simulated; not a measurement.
{"formula": "Hf2Pd2InSb", "space_group": "I-42d", "property": "orbital make-up of the electronic states", "method": {"name": "r²SCAN, with Löwdin's projections of the states", "program": "our DFT code", "known_error": "In our tests on 61 crystals, our DFT code and VASP agreed within 0.05 eV on a centre and 1 point on a share nine times in ten, but another choice of orbitals often changes a share by 10 to 60% of itself, and typically moves a centre by 0.1 eV, or by 0.3 for an early metal's d and 0.7 for a metal's p."}, "notes": ["Our DFT code projects the states on free atoms' orbitals, made orthogonal by Löwdin's method, and our own script averages over energy, so counts and shares are approximate.", "A shell's centre is the mean energy of the middle 80% of its filled states, over all its element's atoms, and its marks are the means around their 10% and 90% points. Its count includes its share of the bonds, so a formally empty shell has one too.", "Energies are from the valence-band top, and states are counted down to −12 eV, or −17 for Hf 5d, In 5s, In 5p, Sb 5s and Sb 5p. A shell may have gaps between its marks, so its centre is a mean and needn't be a level. Weight in a distant band can pull a mark far out, and the centre too.", "The shares of the highest filled and the lowest empty state are means over any states that are degenerate with them. Those within 0.3 eV can differ, since a flatter band nearby can outweigh that state.", "The rest of the states lies in shells that aren't named, such as most elements' outer s, or in no orbital, as between the atoms. Most metals' empty p shells aren't projected on, so their neighbours' counts and shares take in part of that weight.", "These states are calculated without spin–orbit coupling, which would split Hf 5d, In 5p and Sb 5p.", "The remaining notes are on the crystal's structure and ground state.", "In an intermetallic compound, boride, carbide or silicide of a transition metal, the gap in r²SCAN can be too wide as well as too narrow."], "structure": {"cell": {"a": 6.318, "c": 12.691}, "sites": [["Hf", "8c", 0, 0, 0.2449], ["Pd", "8d", 0.2566, 0.25, 0.125], ["In", "4a", 0, 0, 0], ["Sb", "4b", 0, 0, 0.5]], "relaxed_in": "r²SCAN", "starting_structure": "a calculated one from the Open Quantum Materials Database"}, "values": {"filled_shells": {"Hf 5d": {"electrons_per_atom": 2.9, "centre_eV": -2.36, "lower_mark_eV": -6.0, "upper_mark_eV": -0.5}, "Pd 4d": {"electrons_per_atom": 9.1, "centre_eV": -4.17, "lower_mark_eV": -5.3, "upper_mark_eV": -3.0}, "In 5s": {"electrons_per_atom": 1.1, "centre_eV": -5.93, "lower_mark_eV": -7.4, "upper_mark_eV": -2.5}, "In 5p": {"electrons_per_atom": 2.6, "centre_eV": -2.17, "lower_mark_eV": -5.2, "upper_mark_eV": -0.5}, "Sb 5s": {"electrons_per_atom": 1.5, "centre_eV": -10.26, "lower_mark_eV": -11.0, "upper_mark_eV": -5.1}, "Sb 5p": {"electrons_per_atom": 3.6, "centre_eV": -3.64, "lower_mark_eV": -5.7, "upper_mark_eV": -1.1}}, "shares_within_0.3_eV_of_the_valence_band_top_percent": {"Hf 5d": 75, "In 5p": 13, "Sb 5p": 3, "Pd 4d": 2, "the rest": 6}, "shares_within_0.3_eV_of_the_conduction_band_bottom_percent": {"Hf 5d": 58, "Pd 4d": 19, "In 5p": 12, "Sb 5p": 7, "the rest": 4}, "shares_of_the_highest_filled_state_percent": {"Hf 5d": 88, "In 5p": 3, "Sb 5p": 2, "Pd 4d": 1, "the rest": 6}, "shares_of_the_lowest_empty_state_percent": {"Hf 5d": 57, "Pd 4d": 21, "In 5p": 12, "Sb 5p": 6, "the rest": 3}}, "ground_state": {"method": "r²SCAN", "program": "our DFT code", "energy_above_hull_meV_per_atom": 0, "magnetic_order": "none"}, "run_times": {"this_property": ["Our DFT code, r²SCAN single point with density of states (12 atoms, 5×5×5 k-mesh, 10×10×10 k-mesh for the density of states): 50 s on 16 vCPUs (AMD EPYC)."]}}